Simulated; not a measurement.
{"formula": "Tl2TeBr6", "space_group": "P4/mnc", "property": "an insulator's quasiparticle gap, as photoemission measures it", "method": {"name": "G₀W₀, starting from the crystal as relaxed in r²SCAN+rVV10", "program": "dft", "settings": {"start": "HSE06"}, "as_run": ["G₀W₀ from HSE06, by the DFT code, on the structure that r²SCAN+rVV10 relaxed in the DFT code, with the screening's full dependence on frequency and without spin–orbit coupling or phonons."], "by_quantity": ["band gap, least direct gap: G₀W₀ from HSE06"], "in_general": "One step of many-body perturbation theory corrects a starting functional's band edges for screened exchange and correlation. Excitons, phonons and spin–orbit coupling, which usually lower absorption edges, are left out. Started from r²SCAN it averaged 0.1 eV above 24 simple solids' measured gaps, and started from HSE06 0.3, scattering by 0.2. From r²SCAN, shallow filled d levels left gaps too narrow, by 1.4 eV in CuCl and 0.5 in ZnO, probably partly because our basis is incomplete. The DFT code calculates the quasiparticle levels. Our own scripts extrapolate them in plane waves and k-points, interpolate the corrections onto the crystal's denser bands, and for heavy atoms may estimate spin–orbit coupling from its effect in r²SCAN."}, "notes": ["G₀W₀ from HSE06, by the DFT code, on the structure that r²SCAN+rVV10 relaxed in the DFT code, with the screening's full dependence on frequency and without spin–orbit coupling or phonons."], "values": {"band_gap_by_G₀W₀_from_HSE06_in_eV": 3.39, "least_direct_gap_by_G₀W₀_from_HSE06_in_eV": 3.62, "excess_of_the_least_direct_gap_over_the_band_gap_by_G₀W₀_from_HSE06_in_eV": 0.23}, "structure": {"cell": {"a": 7.28, "c": 10.987}, "sites": [["Tl", "4d", 0, 0.5, 0.25], ["Te", "2a", 0, 0, 0], ["Br", "4e", 0, 0, 0.2476], ["Br", "8h", 0.2052, 0.3097, 0]], "relaxed_in": "r²SCAN+rVV10", "starting_structure": "a measured one from the Crystallography Open Database"}, "notes_on_the_results": {"notes": ["Band gap by G₀W₀: 3.39 eV, indirect, from M to R. The least direct gap is 3.62 eV, at R.", "In HSE06, G₀W₀'s two edge states lie 2.64 eV apart. With bare exact exchange in place of HSE06's exchange and correlation they would lie 7.6 eV apart, so screening takes back 4.2 eV. The quasiparticles' weights Z are 0.78 at the top and 0.80 at the bottom.", "Convergence: 8 k-points, with the screening and the empty bands cut off at 100 eV, give an unconverged 3.32 eV. Extrapolating the mesh, from 4 and 8 points, changes that by 0.00 eV. Extrapolating the basis, by runs with harder PAW files and cutoffs of up to 260 eV on a coarser mesh, from r²SCAN, and by a remainder that is fitted to higher cutoffs in small cells, changes it by +0.07 eV. The numerical error is about ±0.05 eV, mostly from the basis.", "Spin–orbit coupling narrows r²SCAN's gap by 0.17 eV."], "on_the_method": {"caveats": ["The numerical error is about ±0.05 eV, mostly from the basis."], "uncertainty_of_the_calculation": {"band gap": "0.05 eV"}}}, "run_times": {"this_calculation": ["G₀W₀@HSE06 quasiparticle energies with their ground state (18 atoms, 4 k-points, 1,406 bands, 100 eV screening cutoff): 4.8 min on 4 vCPUs (Intel Xeon).", "G₀W₀@HSE06 quasiparticle energies with their ground state (18 atoms, 8 k-points, 1,406 bands, 100 eV screening cutoff): 68 s on 16 vCPUs (Intel Xeon).", "G₀W₀@r²SCAN quasiparticle energies with their ground state, 2 runs (18 atoms, 2 k-points): 94 s (1,406 bands, 100 eV screening cutoff) and 3.4 min (1,583 bands, 105 eV screening cutoff) on 4 vCPUs (Intel Xeon).", "G₀W₀@r²SCAN quasiparticle energies with their ground state (18 atoms, 2 k-points, 2,962 bands, 165 eV screening cutoff): 68 s on 16 vCPUs (Intel Xeon).", "G₀W₀@r²SCAN quasiparticle energies with their ground state (18 atoms, 2 k-points, 5,703 bands, 260 eV screening cutoff): 2.9 min on 60 vCPUs (AMD EPYC).", "r²SCAN+rVV10 single point with band energies (18 atoms, 36 k-points, bands at 1 k-point): 25 s on 4 vCPUs (Intel Xeon).", "r²SCAN single point, 2 runs (18 atoms): 21 s (64 k-points) and 40 s (36 k-points) on 4 vCPUs (Intel Xeon).", "r²SCAN single point with band energies, 2 runs (18 atoms, 36 k-points): 9 s (bands at 20 k-points) and 16 s (bands at 29 k-points) on 16 vCPUs.", "r²SCAN single point with band energies, 3 runs (18 atoms, 36 k-points, bands at 10 k-points): 17 to 19 s each on 4 vCPUs (Intel Xeon), summing to 54 s.", "r²SCAN+SOC single point with band energies (18 atoms, 36 k-points, with a search for the band edges over many further k-points): 23 s on 16 vCPUs (Intel Xeon).", "Together these used 4.5 vCPU-hours."]}}